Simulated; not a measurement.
{"formula": "NaCd2GaS4", "space_group": "I-42m", "property": "spin–orbit splittings at the band edges", "method": {"name": "r²SCAN with spin–orbit coupling", "program": "dft", "known_error": "In our tests on 11 semiconductors with no atom heavier than tellurium, r²SCAN's split-off energies were typically 5% under the measured ones (in Carrier and Wei, arXiv:cond-mat/0403409), while its gaps are usually too narrow, and its spin splittings have had only one test against measurement (Sakano et al., arXiv:1205.3005)."}, "notes": ["The bands, and so the gap, were made self-consistent with spin–orbit coupling, with no atom moved.", "The remaining notes are on the crystal's structure and ground state.", "The gap in r²SCAN is typically 20 to 30% too narrow, by our tests."], "structure": {"cell": {"a": 6.087, "c": 10.449}, "sites": [["Na", "2a", 0, 0, 0], ["Cd", "4d", 0, 0.5, 0.25], ["Ga", "2b", 0, 0, 0.5], ["S", "8i", 0.2201, 0.2201, 0.3792]], "relaxed_in": "r²SCAN", "starting_structure": "a calculated one from the Alexandria database"}, "values": {"r²SCAN_gap_without_the_coupling_eV": 2.21, "r²SCAN_gap_with_the_coupling_eV": 2.21, "valence_top_at": "Γ", "conduction_bottom_at": "Γ", "valence_spin_splitting_meV": 0, "valence_spin_splitting_coefficient_α_eV_Å": "under 0.05", "conduction_spin_splitting_meV": 0, "conduction_spin_splitting_coefficient_α_eV_Å": "under 0.05"}, "ground_state": {"method": "r²SCAN", "program": "dft", "energy_above_hull_meV_per_atom": 10, "magnetic_order": "none"}, "notes_on_the_results": {"notes": ["Without the coupling, the valence edge at Γ has three levels within 226 meV. With it, the second pair of levels there lies 207 meV lower than the first, and the third 256 meV lower. The closest fit to one threefold level has a split-off energy of 67 meV. That doesn't count as a value, since unrelated levels can fit an energy so far under their spread by chance.", "Without the coupling, the conduction edge isn't a threefold level that lies clear of the other bands, so it gets no split-off energy.", "Spins at the valence edge: the band's two branches lie within 1 meV of each other. Near Γ they have no splitting that is linear in k, or one with a coefficient under 0.05 eV Å. The fit gives about 0.025, which is too small to be resolved here.", "Spins at the conduction edge: the band's two branches lie within 1 meV of each other. Near Γ they have no splitting that is linear in k, or one with a coefficient under 0.05 eV Å. The fit gives about 0.013, which is too small to be resolved here."]}, "run_times": {"this_property": ["r²SCAN+SOC single point with band energies (8 atoms, 75 k-points, with a search for the band edges over many further k-points): 16 s on 16 vCPUs (AMD EPYC)."]}}